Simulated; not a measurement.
{"formula": "C12H14ClN5O2S", "space_group": "P-1", "property": "refractive index and optical absorption", "method": {"name": "r²SCAN+rVV10 by independent particles, moved to HSE06's gap, without excitons, local fields, phonons or spin–orbit coupling", "program": "dft", "known_error": "In our tests on three crystals of molecules or rare-gas atoms the refractive index was 6 to 9% too high, partly because their relaxed cells are denser than the measured ones."}, "notes": ["Local fields, which are strong in a molecule or a molecular ion, would lower the index most along its bonds, and can halve the birefringence, though they hardly changed a carbonate's.", "The onsets rest on HSE06's gap, which is too narrow in such crystals, and leave out excitons, which lower a real edge and so take back much of that error, or reverse it. In our two tests, that gap lay 0.3 and 0.4 eV above the measured edge of absorption.", "Coordinates of k are in the reciprocal axes of the conventional cell.", "The remaining notes are on the crystal's structure and ground state.", "In a crystal of molecules, the gap in r²SCAN+rVV10 was typically 35 to 45% narrower than by G₀W₀ in our tests."], "values": {"refractive_index_at_long_wavelengths": 1.76, "electronic_permittivity": 3.09, "refractive_index_at_589_nm": 1.8, "refractive_index_at_589_nm_by_polarisation": {"at 28° from a": 1.58, "at 22° from b": 1.81, "at 20° from c": 1.97}, "birefringence_at_long_wavelengths": 0.349, "birefringence_at_589_nm": 0.389, "abbe_number": 26, "onset_of_direct_absorption_at_1_per_μm_eV": 4.56, "onset_above_band_gap_eV": 0.1, "onset_of_direct_absorption_at_10_per_μm_eV": 4.85, "direct_absorption_at_589_nm_per_μm": 0, "efficiency_of_an_ideal_solar_cell_0.5_μm_thick_by_direct_absorption_percent": 0.0}, "structure": {"cell": {"a": 7.198, "b": 8.826, "c": 11.398, "alpha": 89.1, "beta": 96.47, "gamma": 102.86}, "sites": [["C", "2i", 0.1134, 0.4777, 0.2926], ["C", "2i", 0.1674, 0.2299, 0.3834], ["C", "2i", 0.1947, 0.1194, 0.2136], ["C", "2i", 0.226, -0.0008, 0.1331], ["C", "2i", 0.2446, 0.0359, 0.8181], ["C", "2i", 0.2575, 0.9733, 0.9312], ["C", "2i", 0.3054, 0.5961, 0.3164], ["C", "2i", 0.2757, 0.9538, 0.7226], ["C", "2i", 0.304, 0.829, 0.9484], ["C", "2i", 0.3211, 0.8096, 0.7406], ["C", "2i", 0.3365, 0.7467, 0.8524], ["C", "2i", 0.4268, 0.5989, 0.2231], ["H", "2i", 0.0276, 0.4858, 0.3643], ["H", "2i", 0.0899, 0.3286, 0.0084], ["H", "2i", 0.0364, 0.4998, 0.2084], ["H", "2i", 0.1143, 0.8919, 0.1363], ["H", "2i", 0.1226, 0.9099, 0.4265], ["H", "2i", 0.2224, 0.3717, 0.9126], ["H", "2i", 0.2091, 0.1485, 0.8063], ["H", "2i", 0.2791, 0.7126, 0.3263], ["H", "2i", 0.3448, 1.0103, 0.4586], ["H", "2i", 0.2625, 0.0034, 0.6355], ["H", "2i", 0.3149, 0.7773, 0.0347], ["H", "2i", 0.3655, 0.9719, 0.162], ["H", "2i", 0.3846, 0.5692, 0.399], ["H", "2i", 0.374, 0.6352, 0.8661], ["O", "2i", 0.0887, 0.3567, 0.9258], ["O", "2i", 0.2213, 0.062, 0.0185], ["N", "2i", 0.1416, 0.3208, 0.2896], ["N", "2i", 0.1592, 0.2543, 0.1845], ["N", "2i", 0.1989, 0.0987, 0.3325], ["N", "2i", 0.2424, 0.9693, 0.3906], ["N", "2i", 0.5227, 0.6007, 0.1483], ["S", "2i", 0.1725, 0.2671, 0.5273], ["Cl", "2i", 0.357, 0.7063, 0.6187]], "relaxed_in": "r²SCAN+rVV10", "starting_structure": "a measured one from the Crystallography Open Database"}, "ground_state": {"method": "r²SCAN+rVV10", "program": "dft", "energy_above_hull_meV_per_atom": 296, "magnetic_order": "none"}, "notes_on_the_results": {"notes": ["Every transition is moved up by 0.82 eV, which makes the least direct gap 4.48 eV, as in HSE06. That is also its band gap, to within 0.02 eV.", "The transition across r²SCAN+rVV10's least direct gap, at the zone-boundary point k = (0.5, 0, −0.5), is forbidden or nearly so: its Kane energy 2|p|²/m is under 0.01 eV. The first transition at that point whose mean Kane energy is 1 eV or more lies 0.56 eV higher.", "Some polarisation reaches 1 per μm at 4.52 eV, and at 4.67 eV all of them do, a spread of 0.15 eV. The first polarisation lies at 44° from b and the last at 41° from a, 89° apart.", "Up to 11 eV, the mean ε₂, smoothed by 0.1 eV, has peaks of 3.3 at 5.1 eV, 1.8 at 6.6 eV and 2.7 at 8.8 eV.", "The remaining notes are on the crystal's structure and ground state.", "Its volume ends 7% smaller than in the measured structure from which it began. The calculation leaves out thermal and zero-point expansion."]}, "run_times": {"this_property": ["HSE06 single point with band energies (70 atoms, 12 k-points, bands at 7 k-points): 40 s on 32 vCPUs (Intel Xeon).", "r²SCAN+rVV10 single point with independent-particle optics (70 atoms, 24 k-points, 281 bands, k·p interpolation between the k-points): 2.7 min on 16 vCPUs (Intel Xeon).", "r²SCAN+rVV10 single point with independent-particle optics (70 atoms, 24 k-points, 1 k-point for the optics, 106 empty bands): 37 s on 16 vCPUs (AMD EPYC).", "Together these used 74 vCPU-minutes."]}}